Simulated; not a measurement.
{"formula": "Ba2CuF6", "space_group": "C2/m", "property": "relaxed structure and formation energy", "method": {"name": "r²SCAN", "program": "dft", "known_error": "On oxides and halides in our tests, it missed measured formation enthalpies by 0.07 eV per atom and volumes by 1% on average. Its competing phases and elements may have used any of our builds. Put on one zero, their energies agreed within 0.13 meV per atom in nine of ten, but about one magnetic run in fifty ended in another state."}, "notes": ["A learned potential took the relaxation's first steps, and DFT finished it. No distortion of lower symmetry was looked for, except any that an order of spins or orbitals brings, so the crystal may be unstable against one.", "The hull is built from a list of measured and predicted phases of these elements, in the same method. Most of those were relaxed by a learned potential and then loosely by DFT, which in a few left the potential's cell as it was.", "In our tests the cohesive energies of 22 transition metals missed by 0.4 eV per atom on average, and a compound carries its elements' errors in proportion.", "A label such as F1 counts that element's sites, in the structure's order.", "The formation energy is relative to bcc Ba, fcc Cu and F₂ molecules.", "Its gap is called direct or indirect in the zone of the magnetic cell, which is twice as large as the crystal's primitive cell and folds its bands.", "r²SCAN can choose the wrong magnetic order, or give one to a crystal that really has none."], "caution": "Some of these results are doubtful; see the notes after them.", "values": {"formation_energy_eV_per_atom": -3.405, "energy_above_hull_meV_per_atom": 29, "cohesive_energy_eV_per_atom": 4.88, "band_gap_eV": 1.19, "gap_is_direct": true, "least_direct_gap_eV": 1.19, "density_g_per_cm3": 5.77, "volume_Å3_per_atom": 14.46, "magnetic_order": "antiferromagnetic", "kind_of_order_is_decided_in_this_method": false, "net_moment_μB_per_formula_unit": 0.0, "dimensions_of_bonding": 3, "is_polar": false, "nearest_neighbours_Å": {"Cu–F": 1.88, "Ba–F": 2.74}, "neighbours": {"Ba": "12 F at 2.74 to 2.96 Å [BaF₁₂ anticuboctahedron]", "Cu": "6 F (2 at 1.88 and 4 at 2.10 Å) [CuF₆ octahedron, uneven bonds, angles 83 to 97°]", "F1": "1 Cu at 1.88 Å and 4 Ba (1 at 2.80, 1 at 2.82 and 2 at 2.96 Å)", "F2": "1 Cu at 2.10 Å and 4 Ba at 2.74 to 2.89 Å"}, "shortest_distances_of_other_pairs_Å": {"Ba–Cu": 3.48, "Ba–Ba": 3.9}, "lowest_mixture_of_other_formulas": [{"formula": "BaCuF4", "space_group": "Cmc2_1", "share_of_atoms": 0.667, "formation_energy_eV_per_atom": -3.038, "structure_is_from": "the Materials Project"}, {"formula": "BaF2", "space_group": "Fm-3m", "share_of_atoms": 0.333, "formation_energy_eV_per_atom": -4.183, "structure_is_from": "the Materials Project"}], "energy_above_that_mixture_meV_per_atom": 14}, "measured": ["Measured on Ba2CuF6 (Cmce): volume 15.09 Å³/atom (diffraction)."], "structure": {"cell": {"a": 9.783, "b": 5.909, "c": 4.503, "beta": 90.51}, "sites": [["Ba", "4i", 0.3331, 0, 0.7328], ["Cu", "2a", 0, 0, 0], ["F", "4i", 0.161, 0, 0.2313], ["F", "8j", 0.0919, 0.2649, 0.7651]], "relaxed_in": "r²SCAN", "before_relaxation": {"source": "a calculated one from the Alexandria database", "space_group": "P-3m1", "cell": {"a": 5.851, "c": 4.58}, "sites": [["Ba", "2d", "1/3", "2/3", 0.2654], ["Cu", "1a", 0, 0, 0], ["F", "6i", 0.1732, 0.8268, 0.7681]]}}, "notes_on_the_results": {"notes": ["The crystal's relaxation began in space group P-3m1 with 9 atoms in the primitive cell, and didn't keep that symmetry.", "Through its 12 F, Ba shares faces with 8 Ba and 3 Cu, and corners with 6 Ba and 3 Cu. Through its 6 F, Cu shares faces with 6 Ba, and corners with 6 Ba.", "The crystal lies 29 meV per atom above another structure of this formula, a measured one (COD 7221242) in space group Cmce. That structure has a formation energy of −3.434 eV per atom and 15.2 Å³ per atom, and is listed with 18 atoms in its primitive cell. On its own mesh of k-points, that structure's gap is 1.6 eV in r²SCAN (a full calculation may find another magnetic order, and a gap that differs by about 1 eV).", "The magnetic order is undecided, since the lowest states are too close to rank with confidence.", "Without a U, the gap in r²SCAN of a compound with moments on an open d shell can be several times too narrow."]}, "run_times": {"relaxation_and_ground_state": ["The learned potential PET-MAD, first guess at the structure, which DFT may not use (9 atoms): 10 s on 4 vCPUs (Intel Xeon).", "r²SCAN single point, 12 runs: from 7 s (9 atoms, 175 k-points, light settings) to 16 s (18 atoms, 100 k-points, spin-polarised, light settings) on 4 vCPUs, summing to 2.1 min.", "r²SCAN single point, 10 runs (spin-polarised): from 7 s (18 atoms, 90 k-points, light settings) to 41 s (36 atoms, 96 k-points, light settings) on 16 vCPUs, summing to 2.4 min.", "r²SCAN relaxation, 3 runs (spin-polarised): from 11 s (9 atoms, 384 k-points, 5 steps) to 15 s (9 atoms, 150 k-points, 9 steps) on 16 vCPUs, summing to 41 s.", "r²SCAN single point with band energies, 2 runs (18 atoms, 150 k-points, spin-polarised): 16 s (bands at 103 k-points) and 16 s (bands at 21 k-points) on 16 vCPUs (AMD EPYC).", "Together these used 67 vCPU-minutes."]}}